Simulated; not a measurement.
{"formula": "Sr5Bi3", "space_group": "P6_3/mcm", "property": "surface energy and work function", "of": {"face": "(1 0 -1 1)", "termination": "half a plane of Sr, with Bi at 0.77 Å beneath it as cut"}, "method": {"name": "r²SCAN+rVV10 on a slab", "program": "dft", "known_error": "In our r²SCAN tests on four faces of Fe and Ni, work functions were 0.25 to 1.0 eV too low, and Fe's mean surface energy matched measurement; other magnets' are untested."}, "notes": ["The slab was started in the crystal's magnetic order, and no other was tried at the face.", "The surface stress is rough: in our test on one face of a metal, it went from 0.8 to 1.9 N/m with the mesh and the thickness.", "The cut leaves half of one plane on each side, and a face that ends in a whole plane can have very different values.", "The cut breaks 14.7 Sr–Bi (3.32 to 3.97 Å) and 11.0 Sr–Sr (3.74 to 4.22 Å) bonds per nm², for the two new faces together.", "The slab is bare and stoichiometric. A learned potential (PET-OMat) chose its cut and starting positions, from which r²SCAN+rVV10 relaxed it. A reconstruction may have been missed, and no other thickness was tried.", "The values leave out spin–orbit coupling.", "The remaining notes are on the crystal's structure and ground state.", "r²SCAN+rVV10 can give a metal moments that are too large, or that the real one lacks, and can choose the wrong order."], "caution": "The crystal's structure or ground state is in some doubt; see the notes after the results.", "structure": {"cell": {"a": 9.672, "c": 7.479}, "sites": [["Sr", "4d", "1/3", "2/3", 0], ["Sr", "6g", 0.2518, 0, 0.25], ["Bi", "6g", 0.6097, 0, 0.25]], "relaxed_in": "r²SCAN+rVV10", "starting_structure": "a calculated one from the Materials Project", "slab": {"atoms": 32, "thickness_A": 11.2, "surface_cell": {"a": 9.67, "b": 12.23, "gamma": 66.7}}}, "values": {"surface_energy_J_per_m2": 0.69, "work_function_eV": 2.98, "tensile_surface_stress_averaged_over_directions_N_per_m": 0.1, "outer_atoms_move_out_from_slab_middle_A": {"Sr": -0.47}}, "ground_state": {"method": "r²SCAN+rVV10", "program": "dft", "energy_above_hull_meV_per_atom": 0, "magnetic_order": "ferromagnetic", "kind_of_order_is_decided_in_this_method": false}, "notes_on_the_results": {"notes": ["Another cut of this face gives 0.71 J/m², as the mean of its two sides.", "The remaining notes are on the crystal's structure and ground state.", "The magnetic order is undecided, since a rougher run with opposed spins, which are slight within the atomic spheres, ended near or below parallel spins and wasn't followed up."]}, "run_times": {"this_property": ["The learned potential PET-OMat, first guess at the structure, which DFT may not use (16 atoms): 10 s on 4 vCPUs (AMD EPYC).", "The learned potential PET-OMat, screening and relaxations of candidate slabs, 3 runs (at most 96 atoms): from 50 s (1 face) to 4.0 min (12 faces) on 16 vCPUs, summing to 6.0 min.", "r²SCAN+rVV10 relaxation in a fixed cell, 4 runs (32 atoms, spin-polarised, cell with vacuum): from 75 s (16 k-points, 5 steps) to 3.9 min (12 k-points, 6 steps) on 16 vCPUs (AMD EPYC), summing to 9.8 min.", "r²SCAN+rVV10 relaxation in a fixed cell (32 atoms, 12 k-points, spin-polarised, cell with vacuum, 6 steps): 7 s on one H100 GPU.", "r²SCAN+rVV10 single point, 7 runs (spin-polarised): from 68 s (16 atoms, 360 k-points) to 5.8 min (32 atoms, 30 k-points, cell with vacuum) on 16 vCPUs (AMD EPYC), summing to 18 min.", "r²SCAN+rVV10 single point (16 atoms, 324 k-points, spin-polarised): 2.7 min on 4 vCPUs (Intel Xeon).", "Together these used 9.3 vCPU-hours and 7 s of an H100.", "These runs were for 5 cuts of its faces together."]}}